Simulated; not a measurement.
{"formula": "LiSmSn", "space_group": "P6_3mc", "property": "Mössbauer parameters", "of": {"nucleus": "119Sn"}, "method": {"name": "r²SCAN", "program": "our DFT code", "known_error": "In our tests its isomer shifts missed 27 measured ones by 0.12 mm/s on average, and its splittings were typically a quarter off, and too large for tin(II)."}, "notes": ["The parameters are for atoms at rest. Velocities are for the γ ray of 23.87 keV. The splitting has the sign of eQVzz, for the excited level's tabulated quadrupole moment Q of −132 mb (Stone, IAEA, INDC(NDS)-0833, 2021). A site's number counts its element's sites in the structure's order.", "The isomer shift is against CaSnO₃ or SnO₂, from the density at the nucleus by a straight line that is fitted to the measured shifts of 27 sites. How well it ranks similar crystals hasn't been tested. Any hyperfine field from the 4f moments of Sm is left out.", "Spin–orbit coupling is left out, which can move the gradients at and beside Sn. In our tests it moved some heavy elements' by next to nothing, and Bi's in Bi₂Se₃ by over half.", "The remaining notes are on the crystal's structure and ground state.", "Sm is calculated as trivalent, with its 4f electrons held in the core, so their moment and levels are left out. Its PAW file is pslibrary's, regenerated with an added f projector that was set by agreement with VASP.", "The ground state's values with spin–orbit coupling are our DFT code's without it, plus the changes that VASP finds in r²SCAN, since our DFT code can't add it with our PAW files that hold 4f electrons in the core."], "caution": "The crystal's structure or ground state is in some doubt; see the notes after the results.", "values": {"sites": {"Sn1": {"isomer_shift_mm_per_s": 1.77, "quadrupole_splitting_mm_per_s": -0.3, "Vzz_1e21_V_per_m2": 3.67, "asymmetry": 0, "Vzz_axis": "along c"}, "Sn2": {"isomer_shift_mm_per_s": 1.78, "quadrupole_splitting_mm_per_s": -0.48, "Vzz_1e21_V_per_m2": 5.8, "asymmetry": 0.15, "Vzz_axis": "at 61° to its shortest bond (to Li)"}}, "mean_isomer_shift_mm_per_s": 1.77}, "structure": {"cell": {"a": 9.435, "c": 7.582}, "sites": [["Li", "2b", "1/3", "2/3", 0], ["Li", "6c", 0.1668, 0.8332, 0.3858], ["Sm", "2a", 0, 0, 0.1746], ["Sm", "6c", 0.4889, 0.5111, 0.6801], ["Sn", "2b", "1/3", "2/3", 0.4134], ["Sn", "6c", 0.1667, 0.8333, 0.9445]], "relaxed_in": "r²SCAN", "starting_structure": "a calculated one from the Materials Project"}, "ground_state": {"method": "r²SCAN", "program": "our DFT code", "energy_above_hull_meV_per_atom": 0, "magnetic_order_without_4f_moments": "none"}, "notes_on_the_results": {"notes": ["By Löwdin's projections, Sn1's valence shell holds 1.40 s and 3.61 p electrons, of which the p orbital along the axis of Vzz holds 1.19 electrons, and the two across it 1.21 each on average; Sn2's valence shell holds 1.40 s and 3.57 p electrons, of which the p orbital along the axis of Vzz holds 1.16 electrons, and the two across it 1.20 each on average. These counts move charge from anions to cations, so they compare only between sites with like neighbours, and to about 0.03 electron. In our tests an imbalance of under 0.2 electron followed the gradient poorly. In a few test crystals an s electron was worth about +3.6 mm/s of shift, and a p electron −0.4.", "The remaining notes are on the crystal's structure and ground state.", "Learned potentials relaxed some other structures of this formula and put them higher, and DFT didn't calculate them, so one may still be lower."]}, "run_times": {"this_property": ["Our DFT code, r²SCAN single point with electric field gradients, 2 runs (24 atoms): 24 s (189 k-points) and 39 s (441 k-points) on 16 vCPUs (AMD EPYC).", "Our DFT code, r²SCAN single point (24 atoms, 189 k-points): 40 s on 16 vCPUs (AMD EPYC).", "Together these used 27 vCPU-minutes."]}}